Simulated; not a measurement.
{"formula": "Cd3ZnTe4", "space_group": "I-42m", "property": "point defect", "of": {"defect": "interstitial Cd"}, "method": {"name": "r²SCAN+rVV10 supercell at one k-point, searched from several starting structures in PBEsol, corrected for its size, and set against HSE06's band edges", "program": "VASP 6.6.1, with our DFT code for the band edges and the permittivity, and pydefect 0.10.1 for the correction", "known_error": "This sort of defect wasn't checked systematically, but donors' levels deeper than 0.1 eV were 0.4 eV from measured ones on average, and anion vacancies' 0.6 eV; formation energies were 0.5 eV off for Schottky and Frenkel pairs, nearly all in halides, and a like calculation of neutral oxygen vacancies was 0.8 eV off."}, "notes": ["Charges from +2 to 0 were calculated, in a supercell of 48 atoms whose images lie 12.0 Å apart. There, at one mean-value k-point, away from Γ, VASP relaxed seven defect structures with PBEsol, and then, with r²SCAN+rVV10, the best at each charge that the defect held. A relaxation stops, often at its first step in the second functional, once it is predicted to gain under 4 meV more in the first or 8 meV in the second, and that gain is counted. One that runs out of steps may have up to 50 meV left. The size correction (after Kumagai and Oba) uses a static permittivity of 10.4 to 10.5 by axis.", "The remaining notes are on the crystal's structure and ground state.", "The gap in r²SCAN+rVV10 is typically 20 to 30% too narrow, by our tests.", "With spin–orbit coupling a gap in r²SCAN+rVV10 is usually too narrow, so it needn't be nearer the real one than the gap without."], "caution": "Some of these results are doubtful; see the notes after them.", "values": {"host_band_gap_eV": 1.71, "stable_charges": [2, 1, 0], "further_charges_may_be_stable": true, "transition_levels": [{"charges": "+2/+1", "above_valence_band_eV": 1.19, "below_conduction_band_eV": 0.52}, {"charges": "+1/0", "above_valence_band_eV": 1.36, "below_conduction_band_eV": 0.35}], "formation_energy_with_fermi_level_at_valence_band_top_eV": {"+2": -0.33, "+1": 0.86, "0": 2.23}, "formation_energy_with_fermi_level_in_mid_gap_eV": 1.38, "growth_for_these_energies": {"favours_the_defect": "most", "chemical_potentials_from_elements_at_0_K_eV": {"Cd": 0.0}, "in_equilibrium_with": ["elemental Cd"]}, "opposite_growth": {"chemical_potentials_from_elements_at_0_K_eV": {"Cd": -1.03}, "in_equilibrium_with": ["elemental Te", "solid ZnTe from the Materials Project"], "adds_to_formation_energy_eV": 1.03}, "unpaired_electrons": {"+2": 0, "+1": 1, "0": 0}, "capture_of_a_carrier": {"charge_before": 1, "captures": "hole", "zero_phonon_line_eV": 1.19, "relaxation_energy_eV": 0.33, "mean_phonon_energy_meV": 16, "huang_rhys_factor": 21.4, "classical_barrier_to_nonradiative_capture_eV": 0.55, "emission_peak_if_radiative_eV": 0.86, "emission_width_at_300_K_eV": 0.31}}, "structure": {"cell": {"a": 6.409, "c": 12.79}, "sites": [["Cd", "2a", 0, 0, 0], ["Cd", "4d", 0, 0.5, 0.25], ["Zn", "2b", 0, 0, 0.5], ["Te", "8i", 0.2377, 0.2377, 0.3803]], "relaxed_in": "r²SCAN+rVV10", "starting_structure": "a calculated one from the Alexandria database"}, "ground_state": {"method": "r²SCAN+rVV10", "program": "our DFT code", "energy_above_hull_meV_per_atom": 4, "magnetic_order": "none"}, "notes_on_the_results": {"notes": ["Aligned by the mean electrostatic potential, HSE06's valence-band top lies 0.23 eV below r²SCAN+rVV10's, and its conduction-band bottom 0.19 eV above r²SCAN+rVV10's, whose gap is 1.29 eV with the supercell's settings. These values leave out spin–orbit coupling, which narrows the ground state's gap by 0.27 eV. Unless it is said below, a deep level stays put while those edges move, so its depth changes by that edge's shift.", "At a charge of +2, it has 4 Te at 2.87 Å, 5 Cd at 3.24 to 3.33 Å and 1 Zn at 3.41 Å. At a charge of +1, with one unpaired electron and 32% of the atoms' spin on one Cd, it has 4 Te at 2.94 to 2.97 Å, 5 Cd at 3.10 to 3.26 Å and 1 Zn at 3.41 Å. At a charge of 0, it has 5 Cd at 2.94 to 3.16 Å, 4 Te at 3.05 to 3.14 Å and 1 Zn at 3.39 Å.", "These energies put the crystal 4 meV per atom above its competing phases of other formulas, which is within the functional's error, so it is taken as level with them, which narrows the chemical potentials' range or fixes them.", "At a charge of +1 the defect can capture a hole from the valence-band top, which frees 1.19 eV. The atoms then move, by 3.9 amu^½ Å in mass-weighted distance, and give 0.33 eV to phonons, so the emission peaks at 0.86 eV. Of that relaxation, 0.09 eV is the correction for the cell's size, mostly for the ions' polarisation beyond it. The motion and its forces are only those within the cell. By the forces that set off that motion, the phonons' mean energy is 16 meV, and so the Huang–Rhys factor is 21. That makes the band 0.17 eV wide at half its height in the cold, and 0.31 eV at 300 K. The two states' parabolas cross 0.55 eV up, which is the classical barrier to capture without light. Any error in HSE06's gap passes into these energies. Stiff modes rule the phonons' mean energy, so the Huang–Rhys factor is a lower bound. In our tests in GaN, this method's emission peaks were 0.15 to 0.9 eV too low.", "No run was made at a negative charge, since the search stops where PBEsol shows no level of the defect's own for more electrons, so such a state isn't ruled out.", "With the Fermi level less than 0.16 eV above the valence-band top its energy is below zero, so it would form until it had pushed the Fermi level back.", "The charge +1 is stable by only 0.09 eV, which is within this method's error, so it may not be stable at all. Each charge's spin was chosen in PBEsol, at a k-point that splits degenerate levels, so a higher one may be the true one. Only its likeliest places were calculated, so a lower one may have been missed. Only the nearest neighbours are listed, so longer bonds may be left out."]}, "run_times": {"this_property": ["Our DFT code, r²SCAN single point, 2 runs (8 atoms): 5 s (32 k-points) and 12 s (147 k-points) on 4 vCPUs (Intel Xeon).", "Our DFT code, r²SCAN single point with band energies, 3 runs (8 atoms): from 6 s (32 k-points, bands at 3 k-points) to 19 s (32 k-points, bands at 39 k-points) on 4 vCPUs, summing to 40 s.", "Our DFT code, HSE06 single point (8 atoms, 75 k-points): 46 s on 16 vCPUs (Intel Xeon).", "Our DFT code, r²SCAN DFPT Γ-point phonons, permittivity and Born charges with their ground state (8 atoms, 5×5×5 k-mesh, 7×7×7 k-mesh for the density and further k-points of its own for the field's response): 4.1 min on 4 vCPUs (Intel Xeon 6975P-C).", "pydefect, finite-size charge corrections, 9 runs: 2 to 3 s each on 4 vCPUs, summing to 20 s.", "Its runs, timed or not, include those on the perfect crystal, and any on an element, but not those behind its hull of competing phases."]}}